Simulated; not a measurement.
{"formula": "Ni2Pt5Cu2", "space_group": "C2/m", "property": "plasma frequency and Fermi velocity", "method": {"name": "r²SCAN", "program": "The DFT code and BoltzTraP2 26.3.1", "known_error": "In our tests on 28 metals, its plasma frequencies missed the measured ones by 13% in the median and were mostly too high, most of all in the magnets Fe and FeSn, at 1.7 and 2.6 times the measured."}, "notes": ["BoltzTraP2 interpolated the bands from 3588 irreducible k-points. The sums over the Fermi surface are at 300 K, without spin–orbit coupling. The plasma frequency is Drude's, unscreened. All electrons are taken to have one mean free path λ, which isn't calculated. Correlations that make electrons heavier are left out.", "These are the figures of the magnetic order that is given, and can change much with that order.", "The remaining notes are on the crystal's structure and ground state.", "r²SCAN can give a metal moments that are too large, or that the real one lacks, and can choose the wrong order."], "structure": {"cell": {"a": 8.466, "b": 3.769, "c": 8.095, "beta": 108.24}, "sites": [["Ni", "4i", 0.3324, 0, 0.1115], ["Pt", "2a", 0, 0, 0], ["Pt", "4i", 0.0017, 0, 0.3363], ["Pt", "4i", 0.3289, 0, 0.7805], ["Cu", "4i", 0.3335, 0, 0.4454]], "relaxed_in": "r²SCAN", "starting_structure": "a calculated one from the Alexandria database"}, "values": {"plasma_frequency_eV": 4.14, "rms_fermi_velocity_1e5_m_per_s": 2.95, "resistivity_times_mean_free_path_1e-16_ohm_m2": 10.5, "lowest_plasma_frequency_eV": 3.81, "highest_plasma_frequency_eV": 4.7, "resistivity_times_mean_free_path_along_best_axis_1e-16_ohm_m2": 8.83, "resistivity_times_mean_free_path_along_worst_axis_1e-16_ohm_m2": 12.4, "spin_polarisation_of_current_percent": 22}, "ground_state": {"method": "r²SCAN", "program": "dft", "energy_above_hull_meV_per_atom": 61, "magnetic_order": "ferromagnetic"}, "notes_on_the_results": {"notes": ["The plasma frequency is 4.70 eV at 4° from c, 3.86 along b and 3.81 at 4° from the normal to the bc plane, with a root mean square of 4.14.", "The resistivity times λ is 8.83 × 10⁻¹⁶ Ω m² along c, 11.0 along b and 12.4 normal to the bc plane, with a harmonic mean of 10.5.", "The mean plasma frequency is 3.24 eV for the majority spin and 2.58 eV for the minority spin, which add in squares. In these sums the two spins have 0.26 and 0.76 states per eV and atom, with root-mean-square velocities of 4.55 and 2.14 × 10⁵ m/s. With one relaxation time, the current's spin polarisation is 22%, in favour of the majority spin."]}, "run_times": {"this_property": ["r²SCAN single point with band energies, 17 runs (9 atoms, 784 k-points, spin-polarised): from 45 s (bands at 320 k-points) to 99 s (bands at 448 k-points) on 16 vCPUs (Intel Xeon), summing to 19 min.", "BoltzTraP2, band interpolation and Boltzmann transport, 3 runs (9 atoms): from 12 s (16 bands, 163 irreducible k-points) to 21 s (18 bands, 1,214 irreducible k-points) on 4 vCPUs (Intel Xeon), summing to 49 s.", "BoltzTraP2, band interpolation and Boltzmann transport (9 atoms, 18 bands, 3,588 irreducible k-points): 58 s on 32 vCPUs (AMD EPYC).", "Together these used 5.7 vCPU-hours."]}}